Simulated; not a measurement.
{"formula": "Sr3Al8", "space_group": "Immm", "property": "optical response and colour of a metal", "method": {"name": "r²SCAN", "program": "dft", "known_error": "In our tests on 21 metals, its reflectance near 633 nm missed the measured one by 4 percentage points in the median, but by 19 to 28 in copper, TiN and AuAl₂, and in an earlier test by 38 in VN."}, "notes": ["The spectrum is that of independent particles, without local fields or spin–orbit coupling. The free electrons' damping isn't calculated, but taken as 0.1 eV. The transitions between bands are smeared by 0.1 eV, and their lifetimes, which would smooth peaks and dips, are left out.", "A reflectance is a flat surface's at normal incidence, and the colour is that of its mirror reflection in daylight. They and ε are means over polarisations. The film is free-standing and has that mean ε, and the sunlight is AM1.5G. The sphere is far smaller than the wavelength, and a value for a range is a mean over photon energy.", "The lowest plasmon is taken as the first energy at which ε₁ rises through zero with an ε₂ under 2, or under 5 if that zero is sharp. The strongest peak of energy loss can lie far higher. Over 8 eV ε₁ often grazes zero, so the plasmon can be many eV wide, and another zero could have counted. Its energy hasn't been tested against measurement."], "values": {"unscreened_plasma_energy_of_free_electrons_eV": 3.69, "least_unscreened_plasma_energy_over_polarisations_eV": 1.65, "polarisation_of_plasmon_and_onset": "along a", "lowest_plasmon_eV": 12.42, "interband_onset_eV": null, "reflectance_percent": {"450 nm": 57, "550 nm": 57, "633 nm": 54, "650 nm": 54}, "permittivity_at_633_nm": {"ε1": 2.2, "ε2": 22}, "interband_ε2": {"0.5 eV": 32, "0.75 eV": 24, "1 eV": 20, "1.25 eV": 17, "1.5 eV": 22, "2 eV": 22, "3 eV": 15, "5 eV": 4.0}, "colour_CIELAB": {"L*": 80, "a*": -2, "b*": -1, "C*": 2}, "sunlight_absorbed_by_an_opaque_piece_percent": 43, "daylight_through_a_10_nm_film_percent": 19, "width_of_hyperbolic_range_eV": 0.14, "absorption_of_a_small_sphere_in_water_um2_per_um3": {"400 to 700 nm": 14, "700 to 1350 nm": 5.9}, "mean_interband_ε2_from_800_to_2500_nm": 22}, "structure": {"cell": {"a": 4.46, "b": 4.542, "c": 27.086}, "sites": [["Sr", "2a", 0, 0, 0], ["Sr", "4j", 0.5, 0, 0.3509], ["Al", "4i", 0, 0, 0.2507], ["Al", "4i", 0, 0, 0.4512], ["Al", "4j", 0.5, 0, 0.0964], ["Al", "4j", 0.5, 0, 0.1938]], "relaxed_in": "r²SCAN", "starting_structure": "a calculated one from the Open Quantum Materials Database"}, "ground_state": {"method": "r²SCAN", "program": "dft", "energy_above_hull_meV_per_atom": 19, "magnetic_order": "none"}, "notes_on_the_results": {"notes": ["The free electrons' plasma energy is 3.69 eV (4.7 along a, 4.0 along b and 1.7 along c). The plasmon is given for light polarised along a, where the crystal conducts best. That polarisation's ε₁ first rises through zero at 1.35 eV, but with an ε₂ of 11 that is too damped to count as a plasmon. The lowest zero that is sharp, or has little loss, is the plasmon at 12.42 eV.", "Up to 8 eV, the mean ε₂ of the transitions between bands has a local peak of 26 at 1.7 eV. For light polarised along a, the ε₂ of the transitions between bands is already over 1 at 0.3 eV, the lowest energy that is looked at, so no onset is given. A clear window, in which it stays under 1 just above the plasmon, is looked for only where the plasmon lies under 5 eV.", "At 633 nm, depending on the polarisation, it reflects 51% along a, 57% along b and 53% along c, a contrast of 5 points by the unrounded values.", "Between 0.5 and 5 eV, a small sphere of it in water absorbs with its most prominent peak at 1.28 eV, where its cross-section for each volume is 7.5 μm² per μm³ and ε is −3.0 + 10i for the polarisation that absorbs most. By 5 eV that cross-section has risen further, to 121. The sphere's plasmon needs ε₁ near −3.5 and a small ε₂.", "From 0.34 eV to 0.48 eV the crystal is hyperbolic: ε₁ is negative for one polarisation and positive for another, and in both larger in size than ε₂. The loss matters least at 0.40 eV, where ε is −148 + 70i along a, −72 + 61i along b and 36 + 30i along c. Its lower end is set by the positive ε₁, and just beyond it ε is 28 + 28i along c. Its upper end is set by the positive ε₁, and just beyond it ε is 37 + 38i along c."]}, "run_times": {"this_property": ["r²SCAN single point with independent-particle optics (11 atoms, 240 k-points, 91 empty bands, k·p interpolation between the k-points): 16 min on 4 vCPUs (Intel Xeon Platinum 8488C)."]}}